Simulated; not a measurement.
{"film": "amorphous InGaZnO₄", "defect": "one added H", "series": "Added H atoms in amorphous InGaZnO₄, from site to site", "method": "Plane-wave PAW DFT in our DFT code, at the one k-point (¼, ¼, ¼) and at the film's own fixed lattice. r²SCAN found the structures, with the middle of a smooth cutoff at 330 eV in the searches and then at 540 eV. HSE06, DD-PBE0 and HISS are single points at those structures, at 510 eV. DD-PBE0 has 1/ε∞ = 0.276 of exact exchange, by the film's calculated ε∞, and HISS is a double range-separated hybrid. An even number of electrons was relaxed without spin, and then tested for a lower magnetic state in r²SCAN, but in the hybrids only at saddles with a narrow gap. \"HSE06, relaxed\" is no single point, but has each structure converged again in HSE06. At each charge DFT relaxed starting structures about the site, and for a full shell that stayed there a learned potential proposed more. The lowest form at the site was taken, which needn't be the lowest in the cell. Where hops were searched, it then settled, step by step, into any lower minimum that it reaches with its electrons kept, either over less than 0.2 eV or, if that minimum is no hop away, by a way no higher than its lowest hop. Values are for the settled form unless they say otherwise. H was searched throughout one sphere, of radius 3.5 Å about an O, so its forms lie at different places. At +1 it's a hydroxyl. At −1 it was searched as H⁻ on metal, and separately as a hydroxyl beside two electrons that metals trap within 4.2 Å of the H, and a level takes the lower of those in each method unless it says otherwise. That second search mostly began by drawing two metals together as the O between them made way. It had no learned potential, hops or settling, so how fast its form arises is unknown, and charge 0 wasn't started from it. A formation energy has the Fermi level at the conduction edge, counts O from ½O₂ and H from ½H₂ at rest, and has Kumagai and Oba's correction for a charge's images. A level (q/q′) is the Fermi level at which those charges tie. Levels are counted from the same method's conduction edge in the perfect cell, with its atoms at rest, so a negative one is in the gap and a positive one in the band. That edge is at Γ, from a 2×2×2 mesh. Electrons that spread over more than a quarter of the atoms are the band's, and give no value. Atoms' shares and charges, lengths and harmonic wavenumbers are r²SCAN's. A free energy adds the ideal gas and three modes for each atom that comes or goes, and no other change in the film's vibrations or edges. To see whether the glass itself had relaxed, each full shell's form was undone, with any missing O put back in the best of up to 25 holes. A form one hop away wasn't, and may include such a gain. It's the end of one of the lowest few hops, and others may end lower. In, Ga and Zn count as bonded to O within 2.65, 2.35 and 2.5 Å, and to H within 2.45, 2.2 and 2.25. A bond to O is broken or made if it passes that by 0.15 Å on both sides. Coordinates are in Å from the O, the vacant site, the H or the middle of two H.", "film's_making": "The film is modelled by 8 cubic, periodic and stoichiometric cells of 168 atoms, with no surface and no hydrogen of their own. A learned potential cooled each from a melt, at 10 K/ps from 1,900 to 700 K, at no pressure. r²SCAN relaxed the cells to zero pressure, though a cube keeps a shear stress of about 1 GPa, and aged them: it put a vacancy (neutral, and +2) or a proton at each O, or a hydride beside each metal atom, relaxed, undid that and relaxed again, and kept any form that was over 0.04 eV lower with no O–O or metal–metal bond. A wider search can still find lower ones. A sputtered or ALD film isn't made so, and its structure may differ.", "known_errors": "At 34 sites r²SCAN's search was repeated with twice the effort and another seed. Of their 60 forms, 49 kept their energy within 0.05 eV. Seven came out lower, by up to 0.4 eV (about 30% of r²SCAN's gap), and four higher, by up to 0.75. Forms in five compositions were relaxed again in cells eight times as large, in r²SCAN at the lower cutoff and with no new search. Some bare vacancies then gave their electrons to the band, and fell by 0.4 to 1.5 eV (30% of r²SCAN's gap or more), so the small cell can hold forms that a film wouldn't. They were all three neutral ones whose filled level lay within 0.3 eV of the conduction edge, three of 13 from there to 0.7, and seven of nine at +1 within 0.6, but none of 13 deeper forms. With electrons kept at the defect, 39 levels moved by 0.05 eV (root mean square; 4% of that gap), and 81 formation energies by 0.06, but 20 others, in which more than five atoms move over 0.5 Å, by 0.18 (15%). At the same structures, 16 r²SCAN levels differed in VASP by 0.04 eV, and 40 formation energies by 0.07 (root mean squares; 3 and 5% of the gap). From each method's conduction edge, 29 levels lay on average 0.57 eV higher in r²SCAN than in the RPA with G₀W₀'s edge, and 0.40 higher in HSE06 (19 and 14% of G₀W₀'s gap). DD-PBE0's and HISS's differed from the RPA's by 2 and 5% of it (root mean squares), though their gaps are 17% wider. Those tests were made before the hydroxyl was searched at −1. With about twice the starts its energy stayed within 0.05 eV at 17 of 24 sites, fell at six, by up to 0.3 eV (about 25% of r²SCAN's gap), and rose at one, by 0.4. A site then also starts from the whole cell's other minima, which lowered about one in eight, by a median of 0.3 eV and up to 1.2. Others may be missed by as much. In cells eight times as large, 20 forms with two electrons trapped beside one H were relaxed again too. Five of the nine whose filled level lay over r²SCAN's conduction edge or within 0.3 eV of it gave them to the band, but none of 11 deeper ones. With their electrons kept, their levels moved by 0.05 eV (root mean square; 3% of r²SCAN's gap). With the hydroxyl, 13 r²SCAN levels differed in VASP by 0.02 eV (2% of the gap), and 11 lay on average 0.57 eV over the RPA's, HSE06's 0.36 over, DD-PBE0's 0.04 under and HISS's 0.06 over (19, 12, 1 and 2% of G₀W₀'s gap). The correction for images puts its whole charge at the H, which by a model of two point charges lowers its level by about 0.02 eV.", "lab_check": "We found no measured thermodynamic level or formation energy of this defect in an amorphous film, so those and their trends with composition are unchecked. r²SCAN and HSE06 make H a shallow donor in crystalline ZnO, In₂O₃ and β-Ga₂O₃, as H or muonium is observed to be, while DD-PBE0 and HISS put its (+1/−1) level 0.3 eV under β-Ga₂O₃'s conduction edge. In dense amorphous InGaZnO₄ each method makes the lowest H⁺ stabler than the lowest H⁻ up to the conduction edge, in all eight cells, and in HSE06 no neutral atom was stable at any of 58 sites, as measured carriers and muons imply. A hydroxyl beside two trapped electrons, which was searched after that check, is stabler than the cell's lowest H⁺ at the edge in one of them in DD-PBE0 and HISS, and in none in r²SCAN or HSE06. With no bar set, H⁻'s filled level there (at the 50 or so sites where it stood out from the valence band) was on average 27% shallower in HSE06 than a measured state that grows with H but may be OH's, and 3 to 6% deeper in HISS and DD-PBE0. Five of hydrogen's harmonic wavenumbers in crystalline ZnO and In₂O₃ were 5.3% from measured ones in r²SCAN (root mean square, with the stretches' anharmonicity taken out), which just misses our bar of 5%. HSE06's gap of amorphous InGaZnO₄ is 21% under measured ones, and DD-PBE0's and HISS's are 8 to 9% over.", "cell": {"atoms": "In24 Ga24 Zn24 O96", "side_Å": 12.92, "film's_density_g/cm³": 5.84}, "site": "cell 3, site 110, an O that was chosen at random, apart from its cell's others", "cell's_gap_eV": {"r²SCAN": 1.26, "HSE06": 2.38, "DD-PBE0": 3.33, "HISS": 3.27, "HSE06, relaxed": 2.4}, "calculated_static_permittivity_in_the_correction": 13.1, "charges": [{"charge": "+1", "starting_structures": "57, of which 11 went to another place or bonding", "hydrogen_is": "a hydroxyl", "hydrogen": [{"nearest_O_Å": 1.013, "next_O_Å": 1.51, "between_those_O_Å": 2.53, "nearest_O's_metals": "Ga at 1.89 Å (5 O), In at 2.08 Å (5 O)", "Bader_charge_e": 0.64}], "from_the_chosen_site_Å": 3.29, "film's_change": {"furthest_move": "Zn by 1.08 Å", "move_over_0.5_Å": "2 Zn, 5 O and 2 In", "bonds_broken": "2 In–O, 1 Ga–O and 4 Zn–O", "bonds_made": "1 Ga–O and 4 Zn–O"}, "atoms_within_3.5_Å_xyz": "H 0.00 0.00 0.00; O 0.93 0.31 0.25; O -1.38 -0.54 -0.32; Ga 1.66 -0.48 1.81; In 2.35 -0.35 -1.12; In -1.74 -1.26 1.69; O -0.03 -0.67 2.68; In -2.63 1.12 -0.26; Ga -1.51 -2.19 -1.25; O 0.31 -2.64 -1.40; O 1.09 -0.14 -2.88; O -1.79 2.59 0.87; Zn -0.33 1.10 -3.07; O -1.89 1.84 -2.21", "H's_wavenumbers_cm⁻¹": [2746, 1230, 1061], "formation_energy_eV": {"r²SCAN": -1.43, "HSE06": -1.4, "DD-PBE0": -1.02, "HISS": -1.18, "HSE06, relaxed": -1.36}, "of_which_the_images'_correction_in_r²SCAN_eV": 0.07}, {"charge": "0", "searched_without": "any start from the hydroxyl beside trapped electrons, which with one electron may be a form too, and the lowest", "starting_structures": "2, of which 1 trapped their charge elsewhere in the film and 1 gave electrons to the conduction band", "no_form": "r²SCAN found none here, and the hybrids weren't tried."}, {"charge": "−1", "searched_as": "H⁻ on metal", "starting_structures": "45, of which 8 went to another place or bonding and 4 gave electrons to the conduction band", "hydrogen_is": "H on metal", "hydrogen": [{"nearest_O_Å": 2.724, "its_metals": "Ga at 1.55 Å (3 O)", "Bader_charge_e": -0.38}], "from_the_chosen_site_Å": 3.24, "film's_change": {"furthest_move": "Ga by 0.97 Å", "move_over_0.5_Å": "1 Ga and 1 O", "bonds_broken": "1 Ga–O", "bonds_made": "1 Ga–O"}, "atoms_within_3.5_Å_xyz": "H 0.00 0.00 0.00; Ga 0.55 0.12 1.45; O -0.51 1.98 -1.80; O -0.80 0.68 2.60; O -0.88 -2.68 -0.04; O 2.36 0.49 1.50; Zn -2.03 1.96 -0.55; O 0.70 -1.49 2.57; O 1.78 -2.56 0.04; Ga 0.23 -2.85 1.40; In 0.47 -2.72 -1.62; O -3.18 0.57 0.22; Ga 1.00 2.86 -1.24; O 1.12 3.18 0.54", "H's_wavenumbers_cm⁻¹": [1938, 626, 566], "highest_filled_Kohn–Sham_level_with_over_8%_on_H,_where_near_or_over_the_valence_edge_eV": {"HSE06": -2.39, "DD-PBE0": -3.33, "HISS": -3.3, "HSE06, relaxed": -2.42}, "formation_energy_eV": {"r²SCAN": 0.82, "HSE06": 0.7, "DD-PBE0": 0.29, "HISS": 0.3, "HSE06, relaxed": 0.71}, "of_which_the_images'_correction_in_r²SCAN_eV": 0.1, "to_add_for_a_free_energy_eV": {"for its H, against 0.05 bar of H₂": {"100 °C": 0.31}}}, {"charge": "−1", "searched_as": "a hydroxyl beside two trapped electrons", "starting_structures": "97, of which 13 went to another place or bonding, 23 gave electrons to the conduction band and 9 trapped their charge elsewhere in the film", "hydrogen_is": "a hydroxyl", "hydrogen": [{"nearest_O_Å": 0.982, "next_O_Å": 1.9, "between_those_O_Å": 2.87, "nearest_O's_metals": "Ga at 1.90 Å (4 O), In at 2.32 Å (6 O)", "Bader_charge_e": 0.6}], "trapped_electrons": {"of_the_highest_filled_level": "Ga with 3 O has 17% (and gains 0.66 e), In with 4 O has 14% (and gains 0.52 e)", "closest_of_those_metals": "Ga–In at 2.64 Å, against 3.36 in the perfect film"}, "from_the_chosen_site_Å": 3.17, "film's_change": {"furthest_move": "O by 3.12 Å", "move_over_0.5_Å": "3 O, 2 Zn, 1 Ga and 1 In", "bonds_broken": "4 In–O, 2 Ga–O and 5 Zn–O", "bonds_made": "3 In–O, 3 Ga–O and 4 Zn–O"}, "atoms_within_3.5_Å_xyz": "H 0.00 0.00 0.00; O 0.05 -0.79 0.59; O -0.20 1.71 -0.81; Ga 0.61 -0.22 2.30; Zn -1.84 1.84 0.34; In 0.78 -2.66 -0.58; O 2.39 -1.04 -1.65; Ga 1.17 2.90 -0.14; O -3.06 0.45 1.03; O -0.11 -2.20 -2.45; O 2.31 0.30 2.34; Zn -0.42 1.84 -2.74; Zn -1.47 -0.97 -2.84; O -0.82 0.37 3.31; O 2.87 1.99 -0.22", "H's_wavenumbers_cm⁻¹": [3390, 1111, 687], "trapped_electrons'_Kohn–Sham_level_eV": {"r²SCAN": -0.99, "HSE06": -1.74, "DD-PBE0": -2.62, "HISS": -2.38, "HSE06, relaxed": -1.78}, "formation_energy_eV": {"r²SCAN": 0.44, "HSE06": 0.3, "DD-PBE0": -0.06, "HISS": 0.21, "HSE06, relaxed": 0.29}, "of_which_the_images'_correction_in_r²SCAN_eV": 0.09, "relaxed_at_+1,_in_r²SCAN_at_the_lower_cutoff": {"over_the_form_given_at_+1_eV": 3.26, "film's_furthest_atom_from_its_first_place_Å": 3.13}}], "level_(+1/−1)_from_the_conduction_edge_eV": {"r²SCAN": 0.94, "HSE06": 0.85, "DD-PBE0": 0.48, "HISS": 0.69, "HSE06, relaxed": 0.83}, "that_level_with_each_form_at_−1_eV": {"searched as H⁻ on metal": {"r²SCAN": 1.13, "HSE06": 1.05, "DD-PBE0": 0.66, "HISS": 0.74, "HSE06, relaxed": 1.03}, "searched as a hydroxyl beside two trapped electrons": {"r²SCAN": 0.94, "HSE06": 0.85, "DD-PBE0": 0.48, "HISS": 0.69, "HSE06, relaxed": 0.83}}, "stable_charge_at_the_conduction_edge,_before_any_hop": {"r²SCAN": "+1", "HSE06": "+1", "DD-PBE0": "+1", "HISS": "+1", "HSE06, relaxed": "+1"}, "those_methods_agree_on_it": true, "notes": ["At charge +1, the film doesn't go back once the defect is undone, but in r²SCAN stays 0.06 eV over where it began.", "In the second form at −1, the film doesn't go back once the defect is undone, but in r²SCAN stays 3.09 eV over where it began."], "note_on_the_runs": "A run of rough relaxations has up to four, with the time of all and the steps of the longest.", "run_times": ["rough r²SCAN relaxations of a search, in our DFT code, 55 runs (168 to 169 atoms): 67 to 2,596 s each on 4 vCPUs (AMD EPYC, Intel Xeon).", "relaxations with a learned potential, and not DFT, 2 runs (169 atoms): 6 to 9 s each on one shared H100.", "rough r²SCAN relaxations of a search, in our DFT code, 5 runs (168 to 169 atoms): 47 to 160 s each on 8 vCPUs (AMD EPYC).", "r²SCAN relaxation and single point, in our DFT code, 7 runs (168 to 169 atoms): 181 to 312 s each on 8 vCPUs (AMD EPYC, Intel Xeon).", "single points in HSE06, DD-PBE0, HISS, with the search for lower states, in our DFT code, 3 runs (168 to 169 atoms): 38 to 48 s each on one H200.", "HSE06 relaxation and single point, in our DFT code, 3 runs (168 to 169 atoms): 24 to 26 s each on one H200.", "r²SCAN force constants by finite differences, in our DFT code, 3 runs (169 atoms): 234 to 1,552 s each on 8 vCPUs (AMD EPYC, Intel Xeon).", "the molecule H₂ in each method, in our DFT code (2 atoms): 114 s on 8 vCPUs (AMD EPYC).", "single points in HSE06, DD-PBE0, HISS, with the search for lower states, in our DFT code (169 atoms): 54 s on one H100.", "HSE06 relaxation and single point, in our DFT code (169 atoms): 33 s on one H100.", "single points in r²SCAN, HSE06, DD-PBE0, HISS, with the search for lower states, in our DFT code (168 atoms): 125 s on one H200.", "single points in HSE06, with the search for lower states, in our DFT code (168 atoms): 37 s on one H200."]}